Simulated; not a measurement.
{"formula": "Rb2AcTa2O7", "space_group": "I4/mmm", "property": "electric field gradients and quadrupole couplings", "method": {"name": "r²SCAN", "program": "dft", "known_error": "In our tests on 74 crystals, 83 quadrupole couplings of various elements lay typically 10% from the measured ones, and within 25% four times in five, though small ones can be far off."}, "notes": ["The gradients are for atoms at rest. Vzz is the tensor's principal value of largest size. A coupling is the size of eQVzz/h, for the isotope's tabulated quadrupole moment Q (Stone, IAEA, INDC(NDS)-0833, 2021). A site's number counts its element's sites in the structure's order.", "Spin–orbit coupling is left out, which can move the gradients at and beside Ta. In our tests it moved some heavy elements' by next to nothing, and Bi's in Bi₂Se₃ by over half.", "We haven't compared a gradient at Ac with measurement, so the known error doesn't cover it."], "caution": "Some of these results are doubtful; see the notes after them.", "values": {"sites": {"Rb": {"Vzz_1e21_V_per_m2": 2.47, "asymmetry": 0.0, "Vzz_axis": "along c (towards a neighbouring O)", "isotope": "87Rb", "quadrupole_coupling_size_MHz": 7.99, "highest_NQR_line_MHz": 3.99}, "Ac": {"Vzz_1e21_V_per_m2": -1.02, "asymmetry": 0.0}, "Ta": {"Vzz_1e21_V_per_m2": -13.1, "asymmetry": 0.0, "isotope": "181Ta", "quadrupole_coupling_size_MHz": 1008, "highest_NQR_line_MHz": 216}, "O1": {"Vzz_1e21_V_per_m2": 0.51, "asymmetry": 0.0, "isotope": "17O", "quadrupole_coupling_size_MHz": 0.316, "highest_NQR_line_MHz": 0.095}, "O2": {"Vzz_1e21_V_per_m2": -3.05, "asymmetry": 0.0, "isotope": "17O", "quadrupole_coupling_size_MHz": 1.89, "highest_NQR_line_MHz": 0.566}, "O3": {"Vzz_1e21_V_per_m2": 2.44, "asymmetry": 0.61, "isotope": "17O", "quadrupole_coupling_size_MHz": 1.51, "highest_NQR_line_MHz": 0.425}}}, "structure": {"cell": {"a": 4.053, "c": 22.516}, "sites": [["Rb", "4e", 0, 0, 0.1922], ["Ac", "2a", 0, 0, 0], ["Ta", "4e", 0, 0, 0.4054], ["O", "2b", 0, 0, 0.5], ["O", "4e", 0, 0, 0.3234], ["O", "8g", 0, 0.5, 0.0822]], "relaxed_in": "r²SCAN", "starting_structure": "a calculated one from the Alexandria database"}, "ground_state": {"method": "r²SCAN", "program": "dft", "energy_above_hull_meV_per_atom": 0, "magnetic_order": "none"}, "notes_on_the_results": {"notes": ["At Ac, Ta, O1, O2 and O3, a coarser mesh of k-points may change the gradient by up to a quarter, or by 0.04 × 10²¹ V/m² where it is small.", "The remaining notes are on the crystal's structure and ground state.", "The ground state's Fermi level lies about 1.4 eV above a gap of about 3.1 eV, with 1 electron between them for every 12 atoms."]}, "run_times": {"this_property": ["r²SCAN single point with electric field gradients (12 atoms, 1,024 k-points): 16 s on 16 vCPUs (Intel Xeon).", "r²SCAN single point with electric field gradients (12 atoms, 576 k-points): 21 s on 4 vCPUs (Intel Xeon).", "Together these used 5.7 vCPU-minutes."]}}